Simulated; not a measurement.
{"film": "amorphous In₂O₃", "defect": "an oxygen vacancy", "method": "Plane-wave PAW DFT in VASP 6.6.1, with the potentials In_d, Ga_d_GW, Zn, O and H, at 450 eV, in a periodic amorphous cell of about 72 metal atoms, made self-consistent at the one k-point (¼, ¼, ¼). Each run begins with a rough one in PBEsol, which in a charged cell gives a BRMIX warning, as it starts from neutral atoms. Every run is a single point at a structure that r²SCAN relaxed in our DFT code, in a cell that a learned potential had quenched. A defect's structure is a minimum from a search about one site. It needn't be the lowest there, nor its charge the stable one. The cell has one defect for about 100 O, and a uniform background cancels any charge. Its O are matched to the perfect film's by the least movement, which also names any vacant site, and a distance from the defect is from the nearest of that site and its H. r²SCAN and LAK are meta-GGAs, and HSE06 is a screened hybrid. A shift is a core electron's binding energy, as XPS sees it, less its element's mean in the perfect cell. An initial-state shift has no hole, and is that of the depth of r²SCAN's 1s level, for the metals too. A shift with the hole comes from the cost in total energy of taking an electron from one atom's O 1s, In 3d, Ga 2p or Zn 2p shell and out of the cell, while the valence electrons relax, without spin, and the atoms and the other core electrons are held. That cost less the 1s level's depth is set against its mean over eight O, or two atoms of that metal, drawn at random from the perfect cell, and the difference is added to the initial-state shift. A defect's cell is aligned with the perfect one on the levels of the half of the atoms that lie furthest from the defect. The atoms described are any hydroxyl's O, the nearest metal to any H on metal and, where electrons are trapped, the nearby metal or pair of metals whose spheres gain most s electrons in r²SCAN. Beside an H, those must also match the metals that hold the electrons in our DFT code. If that leaves no O or no metal, the most changed one is added, which is that within 4 Å whose 1s level the defect moves most, up or down. In, Ga and Zn count as bonded to O within 2.65, 2.35 and 2.5 Å, and to H within 2.45, 2.2 and 2.25, and H to O within 1.3.", "film's_making": "The film is modelled by 7 cubic, periodic and stoichiometric cells of 180 atoms, with no surface and no hydrogen of their own. A learned potential cooled each from a melt, at 30 K/ps from 1,900 to 700 K, at no pressure. Most compositions were cooled more slowly, but those like this one then tend to crystallise. 5 more of this film's cells were dropped for beginning to crystallise. r²SCAN relaxed the cells to zero pressure, though a cube keeps a shear stress of about 1 GPa, and aged them: it put a vacancy (neutral, and +2) or a proton at each O, or a hydride beside each metal atom, relaxed, undid that and relaxed again, and kept any form that was over 0.04 eV lower with no O–O or metal–metal bond. A wider search can still find lower ones. A sputtered or ALD film isn't made so, and its structure may differ.", "known_errors": "An initial-state shift can have the wrong sign beside a defect: in our first 450 or so defects, r²SCAN's hole added 0.4 to 1.0 eV at a hydroxyl, and took 0.3 to 1.0 eV from a metal with trapped electrons, 0.2 ± 0.1 from a hydride's metal and 0.1 ± 0.2 from an O beside a vacancy. Beside a charged defect that was alone, with no free carriers, the shifts would be roughly 0.2 eV higher for each positive charge and lower for each negative one, which can be 100% of them, and that isn't added. The few drawn atoms leave the zero of the shifts with a hole unsure by about 0.04 eV, or 8% of a shift of 0.5 eV. In five defects' cells, a cutoff of 600 eV or four k-points moved r²SCAN's shifts by at most 0.01 eV, or 2% of their mean size. Between gases, such shifts were within about 5% of those of PySCF with all electrons, though each metal had only two or three gases. No larger cell was tried, and no second code has repeated a film.", "lab_check": "Against hydroxyls' measured O 1s shifts in eight crystalline hydroxides and oxyhydroxides, r²SCAN's were 14% (0.16 eV) off on average, mostly too small, which passes our bar of 25%. LAK's and HSE06's were 12% off. In amorphous InGaZnO₄, ZnGa₂O₄ and ZnAl₂O₄, seven separations of O 1s from a metal's line, less the same in that metal's own oxide, were 92% (0.23 eV) off in r²SCAN, which misses that bar, though the sources themselves scatter by 0.1 to 0.3 eV. The shifts of metal–metal bonds in GaSe and InSe had the right sign and were 33% too small, but are too few for a test. No shift at a vacancy or a hydride was checked.", "series": "XPS shifts: oxygen vacancies in amorphous In₂O₃", "cell": {"name": "cell 3, site 165", "atoms_with_no_defect": "In72 O108", "side_Å": 13.46, "film's_density_g/cm³": 6.77}, "charge": "+2", "metals_about_the_vacant_site_in_the_perfect_film": "In3", "atoms_within_4_Å_of_the_defect_or_described_below,_by_their_numbers_in_this_cell,_xyz_in_Å": "the vacant site: 0.00 0.00 0.00; In 71: -1.30 2.09 -0.18; O 158: 1.94 -0.42 -1.80; In 43: 1.42 1.21 2.17; O 159: 0.05 2.66 1.35; O 138: 0.31 2.66 -1.46; O 146: -2.73 0.98 0.94; O 131: -2.03 -1.94 1.20; O 103: 2.59 1.63 0.42; In 57: 0.91 -2.14 -2.15; O 150: -0.45 0.66 3.13; O 118: -2.35 1.35 -1.98; O 98: 1.89 -3.04 -0.36; In 8: -2.42 -0.47 2.64; O 135: 2.41 -0.61 2.76; O 141: 0.12 -0.87 -3.72; In 70: 3.68 0.41 -0.98; In 33: 1.50 3.53 0.03; O 89: -0.91 -3.18 -2.02; In 59: -0.69 -3.35 1.88; In 46: 1.68 0.77 -3.48; In 18: -3.89 0.31 -0.79; In 67: -1.65 0.20 -3.64", "about_this_form": ["The film doesn't go back once this defect is undone, so its changes include a lasting rearrangement."], "atoms": [{"line": "O 1s of atom 98", "is": "the most changed O within 4 Å", "neighbours_(and_how_many_O_each_metal_has)": "In at 2.09 Å (6 O), In at 2.09 Å (5 O), In at 2.23 Å (5 O)", "from_the_defect_Å": 3.59, "in_the_perfect_film": "In at 2.08 Å (5 O), In at 2.15 Å (5 O), In at 2.22 Å (5 O)", "moved_from_there_Å": 0.16, "initial-state_shift_in_r²SCAN_eV": -0.28, "of_which_the_change_from_the_perfect_film_eV": -0.51, "shift_with_the_hole_eV": {"r²SCAN": -0.34, "LAK": -0.32, "HSE06": -0.34}}, {"line": "In 3d of atom 71", "is": "the most changed metal within 4 Å", "neighbours": "O at 2.13, 2.13, 2.13, 2.15 and 2.21 Å; nearest metal In at 3.16 Å", "from_the_defect_Å": 2.47, "in_the_perfect_film": "O at 2.19, 2.20, 2.20, 2.21, 2.23 and 2.26 Å; nearest metal In at 3.11 Å", "moved_from_there_Å": 0.27, "initial-state_shift_in_r²SCAN_eV": 0.42, "of_which_the_change_from_the_perfect_film_eV": 0.38, "shift_with_the_hole_eV": {"r²SCAN": 0.42, "LAK": 0.41, "HSE06": 0.45}}], "other_atoms_within_4_Å": {"columns": "the atom (and its neighbours), its distance from the defect in Å, its initial-state shift in r²SCAN, and the change in that from the perfect film, in eV", "rows": ["O 158 (In3) 2.68 -0.31 0.18", "In 43 (5 O) 2.87 0.64 0.25", "O 159 (In4) 2.99 0.18 0.24", "O 138 (In3) 3.05 0.12 0.23", "O 146 (In4) 3.05 0.23 0.16", "O 131 (In3) 3.06 -0.63 -0.08", "O 103 (In4) 3.09 0.19 0.14", "In 57 (5 O) 3.16 -0.15 -0.18", "O 150 (In4) 3.23 0.56 -0.02", "O 118 (In4) 3.36 0.67 -0.04", "In 8 (6 O) 3.61 0.13 -0.04", "O 135 (In3) 3.72 0.64 -0.14", "O 141 (In4) 3.83 0.03 -0.01", "In 70 (6 O) 3.83 -0.29 0.01", "In 33 (5 O, was 6 O) 3.84 0.39 0.29", "O 89 (In3) 3.88 -0.35 -0.34", "In 59 (5 O) 3.90 -0.20 -0.19", "In 46 (5 O) 3.94 0.11 -0.02", "In 18 (6 O) 3.98 0.00 -0.09", "In 67 (5 O) 4.00 0.27 0.02"]}, "initial-state_shifts_in_r²SCAN_of_the_cell's_107_O": {"mean_change_from_the_perfect_film_of_the_12_within_4_Å_eV": -0.02, "greatest_eV": {"here": 0.88, "at_the_same_sites_in_the_perfect_film": 0.77}, "number_over_+0.8_eV": {"here": 1, "at_the_same_sites_in_the_perfect_film": 0}}, "rough_addition_to_the_shifts_beside_the_defect_if_it_were_alone,_with_no_background_or_free_carriers,_as_a_point_charge_in_the_film's_calculated_static_permittivity_eV": 0.31, "mean_seconds_for_one_hole_on_16_vCPUs,_with_the_last_two_starting_from_r²SCAN's_orbitals": {"the start in PBEsol": 280, "r²SCAN": 450, "LAK": 644, "HSE06": 2577}, "run_times": ["r²SCAN ground state, with core levels and field gradients, in VASP, 2 runs (179 to 180 atoms): 461 to 551 s each on 16 vCPUs (Intel Xeon).", "single points with a core hole in r²SCAN, then LAK, then HSE06, in VASP, 2 runs (179 atoms): 3,805 to 4,102 s each on 16 vCPUs (AMD EPYC).", "LAK ground state, with core levels and field gradients, in VASP (179 atoms): 941 s on 16 vCPUs (AMD EPYC).", "HSE06 ground state, with core levels and field gradients, in VASP (179 atoms): 2,646 s on 16 vCPUs (AMD EPYC)."]}